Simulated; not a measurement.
{"formula": "GaAsO4·H2O", "space_group": "C2/c", "property": "electric field gradients and quadrupole couplings", "method": {"name": "r²SCAN", "program": "dft", "known_error": "In our tests on 74 crystals, 83 quadrupole couplings of various elements lay typically 10% from the measured ones, and within 25% four times in five, though small ones can be far off."}, "notes": ["The gradients are for atoms at rest. Vzz is the tensor's principal value of largest size. A coupling is the size of eQVzz/h, for the isotope's tabulated quadrupole moment Q (Stone, IAEA, INDC(NDS)-0833, 2021). A site's number counts its element's sites in the structure's order.", "Our tests had no ²H. Where water or a CH₃, NH₃ or NH₄ group turns, a measured coupling is an average, and can be far smaller.", "The remaining notes are on the crystal's structure and ground state.", "The gap in r²SCAN is typically 20 to 30% too narrow, by our tests."], "caution": "Some of these results are doubtful; see the notes after them.", "values": {"sites": {"Ga": {"Vzz_1e21_V_per_m2": 12.6, "asymmetry": 0.25, "isotope": "69Ga", "quadrupole_coupling_size_MHz": 52.2, "highest_NQR_line_MHz": 26.4}, "H": {"Vzz_1e21_V_per_m2": 2.41, "asymmetry": 0.08, "isotope": "2H", "quadrupole_coupling_size_MHz": 0.167, "highest_NQR_line_MHz": 0.128}, "As": {"Vzz_1e21_V_per_m2": -2.62, "asymmetry": 0.33, "Vzz_axis": "at 36° to its shortest bond (to O)", "isotope": "75As", "quadrupole_coupling_size_MHz": 19.7, "highest_NQR_line_MHz": 10.0}, "O1": {"Vzz_1e21_V_per_m2": 7.69, "asymmetry": 0.96, "isotope": "17O", "quadrupole_coupling_size_MHz": 4.76, "highest_NQR_line_MHz": 1.27}, "O2": {"Vzz_1e21_V_per_m2": 14.1, "asymmetry": 0.4, "isotope": "17O", "quadrupole_coupling_size_MHz": 8.74, "highest_NQR_line_MHz": 2.55}, "O3": {"Vzz_1e21_V_per_m2": 12.6, "asymmetry": 0.69, "isotope": "17O", "quadrupole_coupling_size_MHz": 7.8, "highest_NQR_line_MHz": 2.17}}}, "structure": {"cell": {"a": 6.77, "b": 7.961, "c": 7.372, "beta": 114.36}, "sites": [["Ga", "4c", 0.25, 0.25, 0], ["H", "8f", 0.0837, 0.0464, 0.6971], ["As", "4e", 0, 0.4253, 0.25], ["O", "4e", 0, 0.8778, 0.25], ["O", "8f", 0.0198, 0.308, 0.0699], ["O", "8f", 0.2271, 0.4554, 0.8515]], "relaxed_in": "r²SCAN", "starting_structure": "a guess, made by putting other elements into another crystal's structure, and relaxing or resizing it with learned potentials"}, "ground_state": {"method": "r²SCAN", "program": "dft", "energy_above_hull_meV_per_atom": 0, "magnetic_order": "none"}, "notes_on_the_results": {"notes": ["By Löwdin's projections, As's p orbital along the axis of Vzz holds 0.66 electrons, and the two across it 0.65 each on average. These counts move charge from anions to cations, so they compare only between sites with like neighbours, and to about 0.03 electron. In our tests an imbalance of under 0.2 electron followed the gradient poorly.", "Where the asymmetry is near 1, Vzz's sign and axis say little."]}, "run_times": {"this_property": ["r²SCAN single point with electric field gradients (18 atoms, 245 k-points): 6 s on 16 vCPUs (Intel Xeon).", "r²SCAN single point (18 atoms, 245 k-points): 8 s on 16 vCPUs (AMD EPYC).", "Together these used 3.7 vCPU-minutes."]}}